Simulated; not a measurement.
{"material": "amorphous Zn₀.₉Y₀.₁O₁.₀₅ on InAlAs₂", "family": "amorphous insulators on silicon, germanium and other cubic channels", "design": {"channel": "InAlAs2", "host": "Zn", "guest": "Y", "share": 0.1, "nitrogen": 0}, "what": "one periodic stack of amorphous Zn₀.₉Y₀.₁O₁.₀₅ and InAlAs₂(001), with two interfaces", "formula": "Al24In24Y10Zn85As40O112", "method": "A stack is periodic, with two abrupt interfaces on InAlAs₂(001), and has no native oxide, interlayer, hydrogen or fixed charge. Both of the channel's faces end in Al and In. The insulator has just enough extra anions to take the electrons of the faces' cut bonds. The channel is an unstrained, ordered cell of eight atoms, and not a random alloy. The insulator was melted and quenched between the faces by the learned potential PET-MAD, with every mass set to 25 u, under restraints that keep the channel whole, its back bonds free of anions, the anions apart and the film unpolarised. Then r²SCAN relaxed it for up to about eight steps at one k-point, with the channel's inner planes held, and lined up the two sides by the potentials at their atoms. The insulator's edges are medians over 6 cells of the glass alone, which PET-MAD quenched and r²SCAN relaxed. They are from PBE0 with 1/ε∞ of exact exchange, in one snapshot of PET-MAD's zero-point and 300 K vibrations. The channel's edges are HSE06's at r²SCAN's lattice, with the valence edge raised as spin–orbit coupling raises r²SCAN's. The code is our DFT code, but for the channel's lattice and spin–orbit shift and the glass's ε∞, which are VASP's.", "check_against_measurements": {"summary": "This method failed its check, against internal photoemission from one group on 12 channels and photoemission from seven groups on silicon. Between channels, a change in the insulator's conduction edge over the channel's valence edge was 0.68 eV off (root mean square), where 0.5 was allowed and predicting no change gives 0.70. A change of insulator was 0.69 eV off for electrons, against 0.64, and 0.87 for holes, against 0.92. Without silica, both were about twice as far off as predicting no change. Against internal photoemission, the conduction edges of insulators other than silica lay 0.5 eV too low on silicon, on average, and 0.5 eV too high on germanium. Barriers for holes were 0.7 eV too high on average, and Al₂O₃'s and HfO₂'s on silicon 0.9 to 2.3 eV too high. Nine of the alloy channels weren't compared, SiGe among them. The channel's gap, which the barrier for electrons subtracts, is unchecked, as are the density, the permittivity and the bonds.", "properties": {}}, "caveats": ["The potential feels no long-range field, and it sets where the ions near the interface end up, and so the interface's dipole. Melting eight pairs again in r²SCAN moved their mean barriers by up to 0.7 eV, and the standard errors leave that out.", "A stack has a gap if r²SCAN gives it over 0.3 eV at its one k-point. The others are averaged in, and the mean is unsound if they are the majority.", "By our own rule, a cell is partly crystallised if its cations' strongest Bragg peak is over half a perfect crystal's. Glassy ones have 0.15 to 0.4 of it, and some lie between.", "The hybrid's gaps of these glasses can miss those of real films by about 2 eV either way. Silica's is 9.9 eV against a measured 8.9 (Afanas'ev and Stesmans, 2000)."], "this_stack": {"electron_barrier_ev": -0.641, "hole_barrier_ev": 2.493, "r2scan_gap_at_one_k_point_ev": 0.722}, "mean_of_all_stacks": {"electron_barrier_ev": -0.605, "hole_barrier_ev": 2.457, "percent_with_a_gap": 90.0}, "partly_crystallised": false, "strongest_bragg_peak_of_the_cations": 0.186, "mean_atom_of_the_channel_faces": {"bonds_to_insulator_anions": 2.125, "bonds_to_insulator_cations": 0.312, "bonds_along_the_face": 0.0, "share_with_under_four_bonds": 0.0}, "largest_force_left_ev_angstrom": 0.119, "quench_ps": 15.6, "structure_from_learned_potential": {"lattice_angstrom": [[11.771, 0.0, 0.0], [0.0, 11.771, 0.0], [0.0, 0.0, 35.786]], "sites_fractional": [["Al", 0.0428, 0.9721, 0.4172], ["In", 0.2911, 0.3011, 0.4109], ["Al", 0.9933, 0.4994, 0.4144], ["In", 0.288, 0.766, 0.3978], ["Al", 0.4864, 0.9948, 0.4088], ["In", 0.7722, 0.2772, 0.4173], ["Al", 0.5196, 0.5017, 0.4289], ["In", 0.7075, 0.743, 0.4036], ["As", 0.1164, 0.3836, 0.3702], ["As", 0.3914, 0.1413, 0.3691], ["As", 0.1268, 0.8753, 0.3645], ["As", 0.4124, 0.618, 0.3673], ["As", 0.6167, 0.3782, 0.3764], ["As", 0.9018, 0.1205, 0.3802], ["As", 0.6041, 0.8878, 0.364], ["As", 0.8834, 0.6345, 0.3736], ["Al", 0.0033, 0.2497, 0.3318], ["In", 0.2601, 0.0136, 0.3276], ["Al", 0.9986, 0.7488, 0.3288], ["In", 0.2559, 0.5083, 0.3295], ["Al", 0.5103, 0.2578, 0.3294], ["In", 0.7619, 0.0129, 0.3315], ["Al", 0.4998, 0.7508, 0.3258], ["In", 0.7501, 0.5007, 0.3315], ["As", 0.1142, 0.125, 0.2878], ["As", 0.3858, 0.375, 0.2878], ["As", 0.1142, 0.625, 0.2878], ["As", 0.3858, 0.875, 0.2878], ["As", 0.6142, 0.125, 0.2878], ["As", 0.8858, 0.375, 0.2878], ["As", 0.6142, 0.625, 0.2878], ["As", 0.8858, 0.875, 0.2878], ["Al", 0.0, 0.0, 0.2467], ["In", 0.25, 0.25, 0.2467], ["Al", 0.0, 0.5, 0.2467], ["In", 0.25, 0.75, 0.2467], ["Al", 0.5, 0.0, 0.2467], ["In", 0.75, 0.25, 0.2467], ["Al", 0.5, 0.5, 0.2467], ["In", 0.75, 0.75, 0.2467], ["As", 0.1142, 0.375, 0.2056], ["As", 0.3858, 0.125, 0.2056], ["As", 0.1142, 0.875, 0.2056], ["As", 0.3858, 0.625, 0.2056], ["As", 0.6142, 0.375, 0.2056], ["As", 0.8858, 0.125, 0.2056], ["As", 0.6142, 0.875, 0.2056], ["As", 0.8858, 0.625, 0.2056], ["Al", 0.0, 0.25, 0.1645], ["In", 0.25, 0.0, 0.1645], ["Al", 0.0, 0.75, 0.1645], ["In", 0.25, 0.5, 0.1645], ["Al", 0.5, 0.25, 0.1645], ["In", 0.75, 0.0, 0.1645], ["Al", 0.5, 0.75, 0.1645], ["In", 0.75, 0.5, 0.1645], ["As", 0.1142, 0.125, 0.1233], ["As", 0.3858, 0.375, 0.1233], ["As", 0.1142, 0.625, 0.1233], ["As", 0.3858, 0.875, 0.1233], ["As", 0.6142, 0.125, 0.1233], ["As", 0.8858, 0.375, 0.1233], ["As", 0.6142, 0.625, 0.1233], ["As", 0.8858, 0.875, 0.1233], ["Al", 0.0101, 0.9962, 0.0813], ["In", 0.2443, 0.2549, 0.0804], ["Al", 0.0023, 0.5002, 0.0811], ["In", 0.2453, 0.7513, 0.08], ["Al", 0.4987, 0.0026, 0.0833], ["In", 0.7452, 0.2537, 0.0804], ["Al", 0.4978, 0.5067, 0.0814], ["In", 0.7564, 0.7398, 0.0817], ["As", 0.1202, 0.3908, 0.0366], ["As", 0.3871, 0.1285, 0.0423], ["As", 0.1168, 0.8758, 0.0344], ["As", 0.3911, 0.6368, 0.039], ["As", 0.6046, 0.382, 0.0383], ["As", 0.9008, 0.1311, 0.0427], ["As", 0.6193, 0.876, 0.0457], ["As", 0.8866, 0.615, 0.0378], ["Al", 0.9849, 0.2752, 0.9989], ["In", 0.2835, 0.9874, 0.9975], ["Al", 0.9775, 0.7551, 0.9937], ["In", 0.2893, 0.4932, 0.9939], ["Al", 0.4766, 0.2646, 0.9973], ["In", 0.7791, 0.9791, 0.0104], ["Al", 0.4965, 0.7866, 0.9986], ["In", 0.7601, 0.4781, 0.9955], ["Zn", 0.7448, 0.4637, 0.6448], ["O", 0.0601, 0.0302, 0.6335], ["Zn", 0.4913, 0.5198, 0.6002], ["Zn", 0.7237, 0.1849, 0.6812], ["O", 0.7051, 0.3536, 0.6836], ["O", 0.2571, 0.0588, 0.5776], ["O", 0.0394, 0.5579, 0.8161], ["Zn", 0.702, 0.4235, 0.8932], ["Zn", 0.979, 0.9998, 0.7853], ["Zn", 0.2182, 0.2125, 0.5886], ["Zn", 0.8077, 0.8066, 0.5813], ["Zn", 0.2223, 0.4511, 0.63], ["Zn", 0.9879, 0.7826, 0.535], ["O", 0.3742, 0.4521, 0.4307], ["O", 0.5698, 0.044, 0.4453], ["O", 0.4883, 0.3355, 0.752], ["O", 0.4733, 0.6634, 0.6202], ["Zn", 0.2257, 0.9945, 0.6285], ["O", 0.6742, 0.8819, 0.6137], ["O", 0.8652, 0.4303, 0.6043], ["O", 0.9761, 0.2125, 0.5001], ["Zn", 0.6288, 0.8801, 0.665], ["Zn", 0.0102, 0.0453, 0.4924], ["O", 0.464, 0.8475, 0.6678], ["Zn", 0.3592, 0.9748, 0.9052], ["O", 0.1553, 0.498, 0.6792], ["O", 0.8034, 0.6244, 0.7705], ["O", 0.0446, 0.695, 0.9565], ["O", 0.6907, 0.2517, 0.4708], ["O", 0.4688, 0.2567, 0.6676], ["O", 0.397, 0.2231, 0.8161], ["O", 0.8388, 0.0133, 0.4876], ["Zn", 0.058, 0.7213, 0.83], ["O", 0.2657, 0.7096, 0.4531], ["O", 0.1791, 0.7882, 0.7992], ["Zn", 0.0496, 0.7891, 0.9145], ["O", 0.9016, 0.9949, 0.6904], ["Zn", 0.0419, 0.2745, 0.8528], ["O", 0.7452, 0.22, 0.5508], ["Zn", 0.7451, 0.5271, 0.576], ["O", 0.4699, 0.2351, 0.5193], ["Zn", 0.3058, 0.2255, 0.6737], ["O", 0.7762, 0.5322, 0.856], ["O", 0.2873, 0.9787, 0.8527], ["Zn", 0.4685, 0.502, 0.7586], ["Y", 0.3471, 0.9217, 0.7136], ["Zn", 0.2785, 0.281, 0.8478], ["Y", 0.2298, 0.8785, 0.5494], ["O", 0.0074, 0.2099, 0.5833], ["Zn", 0.1787, 0.0941, 0.7391], ["O", 0.185, 0.3424, 0.4596], ["Zn", 0.9305, 0.3257, 0.9239], ["Zn", 0.0461, 0.9086, 0.6766], ["Zn", 0.558, 0.3367, 0.7054], ["Zn", 0.345, 0.408, 0.5516], ["Zn", 0.858, 0.3735, 0.7097], ["Zn", 0.9795, 0.5323, 0.5875], ["O", 0.4419, 0.9141, 0.98], ["Zn", 0.8673, 0.8498, 0.4706], ["O", 0.0551, 0.2564, 0.9564], ["O", 0.5677, 0.3354, 0.8757], ["Zn", 0.1029, 0.7265, 0.4653], ["O", 0.1495, 0.7241, 0.8776], ["O", 0.6645, 0.7497, 0.8221], ["Zn", 0.8118, 0.788, 0.7925], ["Zn", 0.838, 0.7033, 0.6555], ["Zn", 0.1623, 0.5748, 0.5414], ["O", 0.7113, 0.818, 0.4592], ["O", 0.9518, 0.9122, 0.9089], ["O", 0.8639, 0.9667, 0.5863], ["Y", 0.1779, 0.5373, 0.8937], ["Y", 0.6725, 0.6533, 0.4916], ["Zn", 0.0101, 0.0425, 0.576], ["O", 0.1411, 0.5661, 0.5983], ["O", 0.154, 0.9343, 0.7167], ["O", 0.3292, 0.0535, 0.6661], ["Zn", 0.8094, 0.1744, 0.5023], ["O", 0.3178, 0.7326, 0.7219], ["O", 0.7109, 0.7758, 0.9062], ["Zn", 0.3873, 0.8018, 0.6199], ["O", 0.5559, 0.4798, 0.4771], ["O", 0.0319, 0.135, 0.7589], ["Zn", 0.6381, 0.6391, 0.9287], ["O", 0.4148, 0.8792, 0.5709], ["Zn", 0.3074, 0.7022, 0.7778], ["Zn", 0.9151, 0.5448, 0.505], ["O", 0.3028, 0.5355, 0.764], ["O", 0.0715, 0.5678, 0.4495], ["O", 0.2896, 0.5398, 0.8472], ["Zn", 0.2358, 0.5148, 0.4584], ["O", 0.9137, 0.3121, 0.8185], ["O", 0.9989, 0.7518, 0.6612], ["Zn", 0.4038, 0.6786, 0.9256], ["Y", 0.43, 0.0675, 0.5478], ["O", 0.8621, 0.8436, 0.9848], ["O", 0.6201, 0.0487, 0.686], ["Zn", 0.8887, 0.9433, 0.861], ["Zn", 0.0125, 0.5954, 0.6882], ["O", 0.6002, 0.9911, 0.5307], ["Zn", 0.5446, 0.831, 0.5423], ["O", 0.2883, 0.5697, 0.9413], ["O", 0.0243, 0.4718, 0.5357], ["O", 0.193, 0.2777, 0.6365], ["O", 0.1415, 0.7292, 0.5223], ["Zn", 0.0495, 0.3076, 0.5391], ["O", 0.725, 0.5074, 0.9399], ["Zn", 0.9307, 0.1402, 0.7156], ["Zn", 0.1405, 0.0392, 0.8547], ["Zn", 0.4435, 0.4265, 0.8958], ["Zn", 0.9629, 0.5648, 0.7664], ["O", 0.8515, 0.3229, 0.981], ["O", 0.5092, 0.8614, 0.7419], ["O", 0.5219, 0.1315, 0.6003], ["O", 0.1161, 0.0603, 0.4484], ["O", 0.7817, 0.2649, 0.9092], ["Zn", 0.7373, 0.2073, 0.9602], ["Y", 0.2265, 0.2322, 0.9347], ["Zn", 0.4893, 0.0882, 0.653], ["O", 0.7968, 0.2194, 0.7357], ["O", 0.7583, 0.5029, 0.5231], ["O", 0.4133, 0.7366, 0.818], ["O", 0.1574, 0.1874, 0.8777], ["O", 0.7393, 0.6255, 0.6209], ["O", 0.2303, 0.251, 0.7218], ["Zn", 0.7251, 0.6228, 0.7213], ["O", 0.2214, 0.2933, 0.5423], ["O", 0.0733, 0.6502, 0.7354], ["O", 0.9456, 0.859, 0.7625], ["Zn", 0.3778, 0.8171, 0.4746], ["Zn", 0.6205, 0.9759, 0.7337], ["O", 0.6648, 0.2015, 0.8177], ["O", 0.9943, 0.0427, 0.835], ["O", 0.3578, 0.3299, 0.9766], ["Zn", 0.0351, 0.2954, 0.7781], ["Zn", 0.526, 0.1839, 0.4688], ["O", 0.371, 0.914, 0.4263], ["O", 0.627, 0.4137, 0.6036], ["Zn", 0.8336, 0.8837, 0.7236], ["O", 0.5085, 0.5778, 0.8933], ["O", 0.1591, 0.3301, 0.8121], ["Y", 0.6491, 0.161, 0.8807], ["Zn", 0.2271, 0.5912, 0.7182], ["O", 0.2181, 0.8301, 0.6126], ["O", 0.7851, 0.1565, 0.6307], ["O", 0.6799, 0.737, 0.5516], ["Zn", 0.2777, 0.0352, 0.4569], ["Zn", 0.1079, 0.356, 0.7052], ["Zn", 0.4366, 0.5754, 0.5056], ["Zn", 0.0408, 0.204, 0.6388], ["O", 0.7421, 0.9527, 0.7677], ["Zn", 0.0918, 0.7228, 0.616], ["O", 0.3663, 0.404, 0.6062], ["O", 0.5289, 0.6971, 0.963], ["Y", 0.6206, 0.3622, 0.5223], ["Zn", 0.1015, 0.8063, 0.7508], ["O", 0.4933, 0.7302, 0.5], ["Zn", 0.9242, 0.4686, 0.8432], ["Zn", 0.3843, 0.0494, 0.8122], ["O", 0.0537, 0.9468, 0.5346], ["Zn", 0.6136, 0.7247, 0.6054], ["O", 0.7308, 0.9971, 0.8601], ["Zn", 0.7947, 0.2444, 0.7885], ["Y", 0.6938, 0.0587, 0.582], ["Zn", 0.6753, 0.0342, 0.8089], ["O", 0.3328, 0.0631, 0.7586], ["O", 0.6154, 0.6197, 0.4298], ["O", 0.9492, 0.7097, 0.5827], ["Zn", 0.844, 0.2716, 0.5925], ["O", 0.5254, 0.9662, 0.819], ["O", 0.8851, 0.7044, 0.4992], ["Zn", 0.8108, 0.8879, 0.9341], ["O", 0.7401, 0.7827, 0.6937], ["O", 0.5466, 0.4939, 0.8084], ["O", 0.725, 0.0299, 0.9555], ["O", 0.9043, 0.7812, 0.8393], ["Zn", 0.8765, 0.0168, 0.6382], ["O", 0.3581, 0.1821, 0.4548], ["O", 0.5232, 0.0299, 0.9025], ["Zn", 0.5364, 0.8149, 0.7919], ["O", 0.9095, 0.3926, 0.4368], ["O", 0.4016, 0.8146, 0.8947], ["O", 0.2966, 0.361, 0.8961], ["O", 0.2855, 0.5156, 0.5121], ["Zn", 0.2842, 0.8033, 0.8507], ["O", 0.3268, 0.9571, 0.5029], ["O", 0.2775, 0.0575, 0.9435], ["Zn", 0.5103, 0.3005, 0.6162], ["Zn", 0.5504, 0.0285, 0.957], ["Zn", 0.6873, 0.5785, 0.8089], ["Zn", 0.2913, 0.2675, 0.4948], ["Zn", 0.4815, 0.7173, 0.7043], ["Zn", 0.5383, 0.3219, 0.8163], ["Zn", 0.3575, 0.2388, 0.7606], ["O", 0.4954, 0.4851, 0.547], ["Y", 0.5764, 0.8687, 0.8712], ["O", 0.5709, 0.1957, 0.9671], ["Zn", 0.1981, 0.4908, 0.8047], ["Zn", 0.0306, 0.3022, 0.4591], ["Zn", 0.7908, 0.6965, 0.8666], ["O", 0.9885, 0.4127, 0.7427], ["O", 0.5628, 0.591, 0.7234], ["O", 0.9786, 0.267, 0.6829], ["O", 0.009, 0.8548, 0.4458], ["Zn", 0.6719, 0.9715, 0.4803], ["O", 0.8488, 0.5487, 0.688], ["O", 0.0171, 0.4135, 0.8878], ["Zn", 0.4468, 0.5893, 0.8413]]}, "structure_after_r2scan": {"lattice_angstrom": [[11.771, 0.0, 0.0], [0.0, 11.771, 0.0], [0.0, 0.0, 35.786]], "sites_fractional": [["Al", 0.034, 0.9635, 0.4183], ["In", 0.285, 0.2913, 0.4118], ["Al", 0.9891, 0.4911, 0.4139], ["In", 0.2827, 0.76, 0.3989], ["Al", 0.483, 0.9867, 0.4094], ["In", 0.7674, 0.2693, 0.4181], ["Al", 0.5133, 0.4939, 0.4294], ["In", 0.7011, 0.7343, 0.4044], ["As", 0.1148, 0.3778, 0.3705], ["As", 0.3897, 0.1359, 0.3699], ["As", 0.123, 0.8705, 0.3657], ["As", 0.4106, 0.6145, 0.3685], ["As", 0.6142, 0.3721, 0.377], ["As", 0.8984, 0.1155, 0.3809], ["As", 0.6024, 0.8821, 0.3646], ["As", 0.8805, 0.6318, 0.3744], ["Al", 0.0007, 0.2466, 0.3319], ["In", 0.2564, 0.0092, 0.3283], ["Al", 0.9964, 0.7462, 0.3289], ["In", 0.254, 0.5057, 0.3301], ["Al", 0.5073, 0.2539, 0.3296], ["In", 0.7586, 0.0091, 0.3317], ["Al", 0.4963, 0.7474, 0.3261], ["In", 0.7479, 0.4981, 0.332], ["As", 0.1142, 0.125, 0.2878], ["As", 0.3858, 0.375, 0.2878], ["As", 0.1142, 0.625, 0.2878], ["As", 0.3858, 0.875, 0.2878], ["As", 0.6142, 0.125, 0.2878], ["As", 0.8858, 0.375, 0.2878], ["As", 0.6142, 0.625, 0.2878], ["As", 0.8858, 0.875, 0.2878], ["Al", 0.0, 0.0, 0.2467], ["In", 0.25, 0.25, 0.2467], ["Al", 0.0, 0.5, 0.2467], ["In", 0.25, 0.75, 0.2467], ["Al", 0.5, 0.0, 0.2467], ["In", 0.75, 0.25, 0.2467], ["Al", 0.5, 0.5, 0.2467], ["In", 0.75, 0.75, 0.2467], ["As", 0.1142, 0.375, 0.2056], ["As", 0.3858, 0.125, 0.2056], ["As", 0.1142, 0.875, 0.2056], ["As", 0.3858, 0.625, 0.2056], ["As", 0.6142, 0.375, 0.2056], ["As", 0.8858, 0.125, 0.2056], ["As", 0.6142, 0.875, 0.2056], ["As", 0.8858, 0.625, 0.2056], ["Al", 0.0, 0.25, 0.1645], ["In", 0.25, 0.0, 0.1645], ["Al", 0.0, 0.75, 0.1645], ["In", 0.25, 0.5, 0.1645], ["Al", 0.5, 0.25, 0.1645], ["In", 0.75, 0.0, 0.1645], ["Al", 0.5, 0.75, 0.1645], ["In", 0.75, 0.5, 0.1645], ["As", 0.1142, 0.125, 0.1233], ["As", 0.3858, 0.375, 0.1233], ["As", 0.1142, 0.625, 0.1233], ["As", 0.3858, 0.875, 0.1233], ["As", 0.6142, 0.125, 0.1233], ["As", 0.8858, 0.375, 0.1233], ["As", 0.6142, 0.625, 0.1233], ["As", 0.8858, 0.875, 0.1233], ["Al", 0.0098, 0.9945, 0.0816], ["In", 0.245, 0.2535, 0.0811], ["Al", 0.0022, 0.4992, 0.0812], ["In", 0.2463, 0.7496, 0.0808], ["Al", 0.4997, 0.0009, 0.0831], ["In", 0.745, 0.2527, 0.0812], ["Al", 0.4981, 0.505, 0.0816], ["In", 0.7573, 0.7385, 0.0823], ["As", 0.1173, 0.385, 0.0369], ["As", 0.3844, 0.1246, 0.0423], ["As", 0.1137, 0.8698, 0.0352], ["As", 0.3878, 0.6315, 0.0394], ["As", 0.6011, 0.3756, 0.0388], ["As", 0.8965, 0.1272, 0.0434], ["As", 0.6166, 0.8701, 0.0456], ["As", 0.883, 0.6105, 0.0381], ["Al", 0.9796, 0.2686, 0.0001], ["In", 0.2793, 0.98, 0.999], ["Al", 0.9752, 0.7487, 0.9949], ["In", 0.2839, 0.4853, 0.9952], ["Al", 0.4733, 0.2583, 0.9974], ["In", 0.7765, 0.9737, 0.0108], ["Al", 0.4921, 0.7786, 0.9995], ["In", 0.7559, 0.4722, 0.9966], ["Zn", 0.7305, 0.4506, 0.6475], ["O", 0.0459, 0.0161, 0.6351], ["Zn", 0.4781, 0.5069, 0.6014], ["Zn", 0.7093, 0.1705, 0.6824], ["O", 0.6906, 0.3387, 0.6857], ["O", 0.2453, 0.0462, 0.579], ["O", 0.0265, 0.5432, 0.817], ["Zn", 0.6923, 0.4089, 0.8953], ["Zn", 0.9653, 0.9832, 0.7871], ["Zn", 0.2028, 0.1991, 0.5895], ["Zn", 0.7957, 0.7931, 0.5829], ["Zn", 0.2077, 0.4366, 0.6317], ["Zn", 0.9763, 0.7702, 0.536], ["O", 0.368, 0.4431, 0.4314], ["O", 0.5662, 0.0347, 0.4461], ["O", 0.472, 0.3199, 0.7534], ["O", 0.4595, 0.6514, 0.6204], ["Zn", 0.2122, 0.9811, 0.6294], ["O", 0.6637, 0.869, 0.6163], ["O", 0.8515, 0.4176, 0.6066], ["O", 0.9664, 0.2028, 0.5003], ["Zn", 0.6135, 0.8672, 0.667], ["Zn", 0.0016, 0.0349, 0.4938], ["O", 0.4494, 0.832, 0.6697], ["Zn", 0.3512, 0.9616, 0.9065], ["O", 0.1397, 0.4833, 0.6805], ["O", 0.7891, 0.6074, 0.7723], ["O", 0.0399, 0.6857, 0.9576], ["O", 0.6824, 0.243, 0.4716], ["O", 0.4533, 0.2431, 0.6692], ["O", 0.3837, 0.2079, 0.818], ["O", 0.8301, 0.0019, 0.4895], ["Zn", 0.0469, 0.7063, 0.8313], ["O", 0.2587, 0.7041, 0.4541], ["O", 0.1657, 0.774, 0.7999], ["Zn", 0.0431, 0.7786, 0.9152], ["O", 0.8861, 0.9792, 0.6917], ["Zn", 0.0305, 0.2599, 0.8548], ["O", 0.7338, 0.207, 0.552], ["Zn", 0.7295, 0.5132, 0.5787], ["O", 0.4602, 0.2215, 0.5197], ["Zn", 0.2907, 0.2101, 0.6756], ["O", 0.7647, 0.5178, 0.8575], ["O", 0.2745, 0.9634, 0.8546], ["Zn", 0.454, 0.4859, 0.7609], ["Y", 0.3319, 0.9065, 0.7153], ["Zn", 0.2655, 0.266, 0.8498], ["Y", 0.2185, 0.866, 0.5502], ["O", 0.9955, 0.1968, 0.5845], ["Zn", 0.1649, 0.0782, 0.7411], ["O", 0.1792, 0.3307, 0.4607], ["Zn", 0.9235, 0.3138, 0.9255], ["Zn", 0.0312, 0.8939, 0.678], ["Zn", 0.5431, 0.3218, 0.7072], ["Zn", 0.3299, 0.397, 0.5534], ["Zn", 0.8433, 0.3566, 0.7117], ["Zn", 0.9674, 0.5171, 0.5896], ["O", 0.4364, 0.9063, 0.9815], ["Zn", 0.8584, 0.8376, 0.4718], ["O", 0.0485, 0.2472, 0.9576], ["O", 0.5582, 0.3197, 0.8781], ["Zn", 0.0959, 0.7171, 0.4657], ["O", 0.1404, 0.7099, 0.8781], ["O", 0.652, 0.7351, 0.8239], ["Zn", 0.7994, 0.7706, 0.7946], ["Zn", 0.8215, 0.6899, 0.6583], ["Zn", 0.1494, 0.5629, 0.5424], ["O", 0.702, 0.8076, 0.4607], ["O", 0.945, 0.9017, 0.9099], ["O", 0.8508, 0.9529, 0.5876], ["Y", 0.1675, 0.5238, 0.8954], ["Y", 0.6622, 0.6445, 0.4925], ["Zn", 0.9959, 0.029, 0.5774], ["O", 0.1281, 0.5527, 0.5996], ["O", 0.1389, 0.9188, 0.718], ["O", 0.3149, 0.038, 0.6675], ["Zn", 0.7997, 0.1638, 0.5033], ["O", 0.3033, 0.717, 0.7235], ["O", 0.7035, 0.7633, 0.9077], ["Zn", 0.3732, 0.7893, 0.6215], ["O", 0.5462, 0.4717, 0.478], ["O", 0.0178, 0.1178, 0.7603], ["Zn", 0.6272, 0.6263, 0.9298], ["O", 0.4029, 0.8678, 0.5729], ["Zn", 0.2924, 0.6847, 0.7795], ["Zn", 0.8994, 0.5327, 0.5093], ["O", 0.288, 0.5188, 0.765], ["O", 0.0694, 0.5591, 0.4485], ["O", 0.2761, 0.5239, 0.848], ["Zn", 0.229, 0.5036, 0.4588], ["O", 0.9014, 0.2964, 0.8205], ["O", 0.9831, 0.7372, 0.6623], ["Zn", 0.3933, 0.6666, 0.927], ["Y", 0.4175, 0.0555, 0.549], ["O", 0.8599, 0.8377, 0.9859], ["O", 0.6044, 0.0354, 0.6877], ["Zn", 0.8774, 0.929, 0.8625], ["Zn", 0.9975, 0.5814, 0.6895], ["O", 0.5879, 0.9788, 0.5322], ["Zn", 0.5319, 0.8189, 0.5438], ["O", 0.2775, 0.5583, 0.9421], ["O", 0.0119, 0.4584, 0.5376], ["O", 0.1793, 0.2626, 0.6379], ["O", 0.1294, 0.7172, 0.5234], ["Zn", 0.0389, 0.2943, 0.5399], ["O", 0.7167, 0.4969, 0.9408], ["Zn", 0.9171, 0.124, 0.7172], ["Zn", 0.128, 0.0244, 0.8577], ["Zn", 0.4338, 0.4097, 0.899], ["Zn", 0.9494, 0.549, 0.7679], ["O", 0.8467, 0.3171, 0.9819], ["O", 0.494, 0.8463, 0.7437], ["O", 0.5106, 0.1185, 0.6019], ["O", 0.108, 0.0493, 0.4501], ["O", 0.775, 0.2533, 0.9105], ["Zn", 0.7326, 0.2, 0.9622], ["Y", 0.2191, 0.2195, 0.9365], ["Zn", 0.4741, 0.0752, 0.6542], ["O", 0.7837, 0.2036, 0.7377], ["O", 0.7432, 0.4928, 0.5259], ["O", 0.3998, 0.7187, 0.8189], ["O", 0.1453, 0.173, 0.8799], ["O", 0.7246, 0.6128, 0.6231], ["O", 0.215, 0.2356, 0.7237], ["Zn", 0.7094, 0.6078, 0.7236], ["O", 0.2112, 0.2794, 0.5431], ["O", 0.0587, 0.635, 0.7365], ["O", 0.9297, 0.8433, 0.7641], ["Zn", 0.372, 0.8089, 0.4755], ["Zn", 0.6013, 0.9644, 0.7357], ["O", 0.6519, 0.1866, 0.8198], ["O", 0.9835, 0.0279, 0.8364], ["O", 0.3553, 0.3241, 0.9763], ["Zn", 0.0207, 0.2778, 0.7799], ["Zn", 0.5172, 0.1722, 0.4693], ["O", 0.3676, 0.9064, 0.4275], ["O", 0.613, 0.4012, 0.6067], ["Zn", 0.8165, 0.871, 0.7257], ["O", 0.4964, 0.5622, 0.8952], ["O", 0.1469, 0.3121, 0.813], ["Y", 0.6429, 0.1471, 0.8835], ["Zn", 0.2126, 0.5759, 0.7195], ["O", 0.2039, 0.8169, 0.6135], ["O", 0.7726, 0.1425, 0.6321], ["O", 0.6678, 0.7262, 0.5535], ["Zn", 0.2702, 0.0241, 0.4576], ["Zn", 0.0933, 0.3414, 0.707], ["Zn", 0.4261, 0.5622, 0.507], ["Zn", 0.0267, 0.1906, 0.6402], ["O", 0.7249, 0.9394, 0.7687], ["Zn", 0.0775, 0.7099, 0.617], ["O", 0.3525, 0.3914, 0.608], ["O", 0.5197, 0.6888, 0.9634], ["Y", 0.6093, 0.3503, 0.522], ["Zn", 0.0861, 0.7912, 0.7521], ["O", 0.483, 0.7176, 0.5017], ["Zn", 0.9123, 0.4542, 0.8448], ["Zn", 0.3716, 0.0344, 0.8144], ["O", 0.0426, 0.9347, 0.5361], ["Zn", 0.6004, 0.7136, 0.6069], ["O", 0.7203, 0.9832, 0.8612], ["Zn", 0.7815, 0.2291, 0.7907], ["Y", 0.6818, 0.0464, 0.5827], ["Zn", 0.6605, 0.0204, 0.8106], ["O", 0.3188, 0.0471, 0.7603], ["O", 0.6123, 0.6093, 0.4312], ["O", 0.9365, 0.6959, 0.5836], ["Zn", 0.8305, 0.2593, 0.594], ["O", 0.5122, 0.9503, 0.8211], ["O", 0.8724, 0.6911, 0.5005], ["Zn", 0.804, 0.8761, 0.9355], ["O", 0.7237, 0.7683, 0.6962], ["O", 0.5336, 0.477, 0.8102], ["O", 0.7197, 0.021, 0.956], ["O", 0.8934, 0.7662, 0.8409], ["Zn", 0.8618, 0.0018, 0.6394], ["O", 0.3504, 0.1706, 0.4551], ["O", 0.5155, 0.0172, 0.9041], ["Zn", 0.5224, 0.8003, 0.794], ["O", 0.9055, 0.3837, 0.4362], ["O", 0.3931, 0.8016, 0.8956], ["O", 0.2857, 0.3475, 0.8975], ["O", 0.2738, 0.5048, 0.5134], ["Zn", 0.275, 0.7891, 0.8522], ["O", 0.3171, 0.9462, 0.5046], ["O", 0.2702, 0.0456, 0.9444], ["Zn", 0.4963, 0.2869, 0.6181], ["Zn", 0.5449, 0.0194, 0.9588], ["Zn", 0.6731, 0.5634, 0.8114], ["Zn", 0.2858, 0.2564, 0.4956], ["Zn", 0.4679, 0.7033, 0.7071], ["Zn", 0.5251, 0.3061, 0.8194], ["Zn", 0.3415, 0.2235, 0.763], ["O", 0.482, 0.4686, 0.5484], ["Y", 0.5686, 0.8566, 0.8738], ["O", 0.5668, 0.187, 0.9676], ["Zn", 0.1844, 0.4733, 0.806], ["Zn", 0.0246, 0.2918, 0.4591], ["Zn", 0.781, 0.6811, 0.8685], ["O", 0.9739, 0.3958, 0.7445], ["O", 0.5476, 0.5742, 0.7246], ["O", 0.9645, 0.2513, 0.6845], ["O", 0.9998, 0.8454, 0.4468], ["Zn", 0.6637, 0.9606, 0.4819], ["O", 0.834, 0.534, 0.6901], ["O", 0.0078, 0.4013, 0.8888], ["Zn", 0.4337, 0.573, 0.8434]]}, "definitions": "The barrier for holes is the channel's valence edge less the insulator's, and that for electrons is the insulator's conduction edge less the channel's. By our own rule, the glass's valence edge passes over one filled level for every 20 anions, which in oxides usually puts it 0.2 to 0.7 eV under the highest, and with nitrogen can put it further. Its conduction edge passes over up to as many empty levels that are spread over fewer than ten atoms.", "run_times": ["r²SCAN and HSE06 on the channel's crystal in our DFT code (8 atoms): 322 s on 16 vCPUs (Intel Xeon).", "melt, quench and vibrations of the glass with PET-MAD, 6 runs (131 atoms): 2,338 to 2,551 s each on 4 vCPUs (AMD EPYC).", "r²SCAN relaxation of the glass in our DFT code, 6 runs (131 atoms): 335 to 768 s each on 16 vCPUs (Intel Xeon).", "levels of the glass in our DFT code, once with HSE06 and twice with dielectric-dependent PBE0, 6 runs (131 atoms): 613 to 1,417 s each on 16 vCPUs (AMD EPYC, Intel Xeon).", "melt and quench of the insulator on the channel with PET-MAD, 10 runs (295 atoms): 610 to 1,778 s each on 16 vCPUs (AMD EPYC, Intel Xeon).", "r²SCAN relaxation of the stack in our DFT code, 10 runs (295 atoms): 332 to 806 s each on 16 vCPUs (AMD EPYC, Intel Xeon)."]}